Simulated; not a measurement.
{"formula": "MoPO4", "space_group": "Cmcm", "property": "lattice thermal conductivity", "of": {"temperature_K": 600}, "method": {"name": "the phonons' Boltzmann equation with three-phonon, four-phonon and isotope scattering but none by spins, and wave-like tunnelling between branches, on forces from r²SCAN+U", "program": "The DFT code, phono3py 4.13 and FourPhonon 1.3, with our own scripts for the force constants", "known_error": "In our test of r²SCAN near 300 K on 44 crystals that are bonded in three dimensions, it lay typically 13% above single crystals' measured values and 50% above polycrystals', and one in ten was off by a factor of 2. None of those was a metal or a magnet, or held hydrogen."}, "notes": ["The conductivity is a mean over directions, for the perfect lattice as it is at 0 K, whether or not that survives to this temperature.", "The force constants were fitted to the forces in 58 randomly displaced supercells, with Born charges found by perturbation theory with PBEsol+U, on the crystal as relaxed in that, with a U of 4.38 eV on Mo.", "The strongest bonds set the cubic forces' share, which says little of a loosely held atom.", "The carriers' medians are weighted by the heat that each mode carries, and that of the free path needn't be the product of the other two. These medians follow whichever modes still carry the heat, so more scattering can raise them.", "Branches are counted from the lowest at each wavevector.", "The phonons' mesh has 630 wavevectors, and a listed mode's share of the heat is that of all its equivalent wavevectors together. The modes nearest Γ also stand for the longer waves that the mesh misses, so their shares, and those of the lowest frequencies, depend on the mesh.", "Tunnelling between branches is in the conductivity, and is left out of the shares of the heat and of the medians.", "The crystal is taken as perfectly ordered, and any mixing of its elements on one kind of site, as in a solid solution, would usually lower the conductivity, and greatly if their masses differ widely.", "An element's sites are numbered in the order in which the structure lists them.", "The heat capacity and the diffusivity too are the vibrations' alone.", "Wavevectors q are in the reciprocal axes of the conventional cell. After ≡ comes the shortest equivalent one.", "The remaining notes are on the crystal's structure and ground state.", "The gap in r²SCAN+U may be too narrow, but a U on Mo or W can also open a gap in a crystal that is really a metal.", "r²SCAN+U can choose the wrong magnetic order, or give one to a crystal that really has none."], "caution": "The crystal's structure or ground state is in some doubt; see the notes after the results.", "values": {"conductivity_W_per_m_K": 12, "conductivity_by_axis_W_per_m_K": {"a": 15, "b": 9.0, "c": 11}, "isotopically_pure_conductivity_W_per_m_K": 12, "conductivity_in_100_nm_grains_W_per_m_K": 7.2, "conductivity_by_axis_within_one_100_nm_grain_W_per_m_K": {"a": 9.2, "b": 5.2, "c": 7.3}, "frequency_below_which_heat_is_carried_in_100_nm_grains_cm-1": {"50%": 105, "90%": 242}, "percent_of_heat_by_the_lowest_three_branches_in_100_nm_grains": 70, "lattice_thermal_diffusivity_mm2_per_s": 3.9, "isochoric_heat_capacity_MJ_per_m3_K": 3.02, "heat_carriers": {"median_free_path_nm": 46, "median_speed_km_per_s": 3.7, "median_lifetime_ps": 9.3, "percent_of_heat_capacity_that_carries_half_the_heat": 0.85}, "frequency_below_which_heat_is_carried_cm-1": {"50%": 76, "90%": 184}, "percent_of_heat_by_frequency_cm-1": {"0 to 50": 30, "50 to 100": 33, "100 to 150": 21, "150 to 200": 7, "200 to 250": 3, "250 to 300": 2, "over 300": 4}, "percent_of_heat_by_branch": {"1": 30, "2": 24, "3": 27, "4": 4, "5": 4, "6": 2, "7 to 36": 9}, "modes_that_carry_the_most_heat": [{"branch": 3, "at": "q = (1/9, 0, 0)", "equivalent_wavevectors": 2, "frequency_cm-1": 56, "speed_km_per_s": 7.8, "lifetime_ps": 38, "percent_of_heat": 3.2}, {"branch": 3, "at": "q = (1/9, 1/5, 0)", "equivalent_wavevectors": 4, "frequency_cm-1": 69, "speed_km_per_s": 6.8, "lifetime_ps": 24, "percent_of_heat": 3.0}, {"branch": 1, "at": "q = (1/9, 1/5, 1/7)", "equivalent_wavevectors": 8, "frequency_cm-1": 41, "speed_km_per_s": 3.7, "lifetime_ps": 42, "percent_of_heat": 2.8}, {"branch": 3, "at": "q = (0, 1/5, 0)", "equivalent_wavevectors": 2, "frequency_cm-1": 45, "speed_km_per_s": 5.4, "lifetime_ps": 49, "percent_of_heat": 2.4}, {"branch": 3, "at": "q = (0, 0, 1/7)", "equivalent_wavevectors": 2, "frequency_cm-1": 43, "speed_km_per_s": 5.8, "lifetime_ps": 46, "percent_of_heat": 2.3}, {"branch": 1, "at": "q = (1/9, 0, 0)", "equivalent_wavevectors": 2, "frequency_cm-1": 22, "speed_km_per_s": 3.1, "lifetime_ps": 160, "percent_of_heat": 2.2}, {"branch": 2, "at": "q = (0, 1/5, 1/7)", "equivalent_wavevectors": 4, "frequency_cm-1": 42, "speed_km_per_s": 4.2, "lifetime_ps": 39, "percent_of_heat": 1.8}, {"branch": 2, "at": "q = (0, 0, 1/7)", "equivalent_wavevectors": 2, "frequency_cm-1": 35, "speed_km_per_s": 4.9, "lifetime_ps": 54, "percent_of_heat": 1.8}], "heat_capacity_weighted_anharmonic_linewidth_percent_of_frequency": 2.2, "cubic_forces_at_classical_thermal_displacements_percent_of_harmonic": 18, "four_phonon_percent_of_heat_carrying_phonons_scattering": 10, "tunnelling_percent_of_conductivity": 3}, "structure": {"cell": {"a": 5.301, "b": 8.093, "c": 6.625}, "sites": [["Mo", "4a", 0, 0, 0], ["P", "4c", 0, 0.352, 0.25], ["O", "8f", 0, 0.2538, 0.0567], ["O", "8g", 0.2401, 0.4667, 0.25]], "relaxed_in": "r²SCAN+U (U = 2.7 eV on Mo)", "starting_structure": "a calculated one from the Alexandria database"}, "ground_state": {"method": "r²SCAN+U", "program": "dft", "energy_above_hull_meV_per_atom": 0, "magnetic_order": "antiferromagnetic"}, "notes_on_the_results": {"notes": ["The forces are those of the antiferromagnetic state that was calculated, at 0 K. Its spins then have less symmetry than the crystal, so the fit averages the force constants over their domains, and misses the harmonic forces by 0.3%. Heat that the spins carry is left out, and so is their scattering of phonons. That scattering would lower the lattice's part, above all where the spins are disordered. In our test at 300 K, MnF₂, MnO and MnTe, and NiO and Fe₂O₃ with a U, came out at 0.7 to 1.4 times their measured conductivities, but Cr₂O₃ at 3.4 times.", "The conductivity would be 11% higher without four-phonon scattering, and unchanged in the relaxation-time approximation.", "Our own correction for the longest sound waves, which phono3py's mesh samples poorly, gives 14% of the conductivity.", "The grains' walls are taken to scatter every phonon. The conductivity in grains includes 0.33 W/(m K) of tunnelling, which was calculated again with the walls' scattering added to the modes' widths. The values by axis within one grain include tunnelling.", "By the fitted force constants, the lowest optical mode at Γ is 161 cm⁻¹, moving the atoms mostly along b, with 67% of its kinetic energy on Mo and 33% on O (31% on O1); and the lowest mode of the waves that double the cell, at the zone-boundary point q = (1, 0, 0) ≡ (0, 1, 0), is 93 cm⁻¹, with 72% of its kinetic energy on Mo and 26% on O (13% on O2 and 12% on O1). A mode can be low because its atoms are heavy, so these shares needn't show which atom is held most loosely.", "A separate calculation of its harmonic spectrum, by frozen waves, found no imaginary mode at its own wavevectors.", "The remaining notes are on the crystal's structure and ground state.", "Learned potentials relaxed some other structures of this formula and put them higher, and DFT didn't calculate them, so one may still be lower.", "The lowest calculated mixture of competing phases rests on the fitted energy of Mo, with which that metal's compounds are usually off by 0.1 eV for each of its atoms, and seldom by over 0.3. Alloys and other metal-rich compounds of Mo are left out in r²SCAN+U, and one of them might lower the mixture.", "A U works against bonds between atoms of Mo or W, and favours moments in their place. In this crystal, atoms of Mo or W have moments, and their polyhedra share edges or faces. Not all such neighbours really bond. But if these do, their moments, their couplings and the gap may be false, and a form with shorter bonds may be more stable. An oxide may also seem much more stable than it is: of 36 with such moments, the U lowered the energy above the hull in 28, and by over 100 meV per atom in 11."]}, "run_times": {"this_property": ["Drawing of randomly displaced supercells: 3 s on 4 vCPUs (AMD EPYC).", "r²SCAN+U single point, 62 runs (spin-polarised): from 12 s (96 atoms, 4 k-points) to 63 s (120 atoms, 6 k-points) on 16 vCPUs, summing to 27 min.", "PBEsol+U single point (24 atoms, 36 k-points, spin-polarised): 16 s on 4 vCPUs (AMD EPYC).", "PBEsol+U single point (24 atoms, 144 k-points, spin-polarised): 14 s on 16 vCPUs (AMD EPYC).", "PBEsol+U relaxation (24 atoms, 36 k-points, spin-polarised, 6 steps): 12 s on 16 vCPUs (AMD EPYC).", "PBEsol+U single point with band energies, 2 runs (24 atoms, 144 k-points, spin-polarised): 17 s (bands at 17 k-points) and 26 s (bands at 95 k-points) on 16 vCPUs (AMD EPYC).", "PBEsol+U DFPT permittivity and Born charges with their ground state (24 atoms, 36 k-points, further k-points of its own for the field's response, spin-polarised): 31 s on 16 vCPUs (AMD EPYC).", "phono3py and FourPhonon, phonon Boltzmann transport with three-phonon scattering and randomly sampled four-phonon processes, after a fit of force constants to given forces (12 atoms, 630 three-phonon q-points): 3.6 min on 16 vCPUs (AMD EPYC).", "Together these used 8.7 vCPU-hours."]}}